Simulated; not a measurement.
{"formula": "Mg2AuAlSe4", "space_group": "I-42m", "property": "Seebeck coefficient against doping and temperature", "of": {"carriers": "holes"}, "method": {"name": "Boltzmann equation at a constant relaxation time, on HSE06's bands with spin–orbit coupling", "program": "The DFT code and BoltzTraP2 26.3.1", "known_error": "In our only tests with gaps over 1 eV in r²SCAN, on three oxides and TiCoSb, whose gaps reach 2.2 eV, it fell short of all 14 measured coefficients, typically by a third. Our tests had bands that were fitted to HSE06's levels at fewer k-points."}, "notes": ["Each mass is that of one parabolic band with as many holes and the same conductivity or Seebeck coefficient.", "The values without an axis are for grains of all orientations side by side.", "While one sign of carrier conducts, the coefficient depends on how the relaxation time changes with energy, and not on its length. The second set of values has scattering in proportion to the density of states, which in doped crystals missed measurements by more, nearly always falling short, and sometimes had the wrong sign.", "Doping only moves the Fermi level in the static crystal's bands, which is crude at 10²¹ per cm³. Phonon drag and polarons are left out, and whether the crystal can be so doped or so heated isn't calculated.", "The remaining notes are on the crystal's structure and ground state.", "The gap in r²SCAN+rVV10 is typically 20 to 30% too narrow, by our tests."], "caution": "Some of these results are doubtful; see the notes after them.", "structure": {"cell": {"a": 5.92, "c": 11.374}, "sites": [["Mg", "4d", 0, 0.5, 0.25], ["Au", "2a", 0, 0, 0], ["Al", "2b", 0, 0, 0.5], ["Se", "8i", 0.2324, 0.2324, 0.3783]], "relaxed_in": "r²SCAN+rVV10", "starting_structure": "a calculated one from the Alexandria database"}, "values": {"net_doping_per_cm3": [1e+18, 1e+19, 1e+20, 1e+21], "seebeck_coefficient_microvolt_per_K": {"300 K": [731, 533, 337, 151], "600 K": [793, 595, 396, 198], "900 K": [830, 632, 433, 236]}, "seebeck_coefficient_with_scattering_by_density_of_states_microvolt_per_K": {"300 K": [642, 444, 254, 110], "600 K": [765, 567, 370, 188], "900 K": [834, 636, 438, 250]}, "seebeck_coefficient_by_axis_microvolt_per_K": {"a": {"300 K": [734, 536, 339, 152], "600 K": [795, 596, 398, 200], "900 K": [834, 636, 437, 240]}, "c": {"300 K": [718, 520, 325, 144], "600 K": [783, 584, 386, 188], "900 K": [808, 609, 410, 210]}}, "conductivity_over_relaxation_time_1e18_per_ohm_m_s": {"300 K": [0.012, 0.12, 1.1, 10], "600 K": [0.0085, 0.085, 0.85, 7.9], "900 K": [0.0071, 0.071, 0.7, 6.7]}, "conductivity_over_relaxation_time_by_axis_1e18_per_ohm_m_s": {"a": {"300 K": [0.014, 0.14, 1.4, 13], "600 K": [0.011, 0.11, 1.1, 10], "900 K": [0.0091, 0.091, 0.91, 8.6]}, "c": {"300 K": [0.0057, 0.057, 0.56, 4.8], "600 K": [0.0039, 0.039, 0.39, 3.5], "900 K": [0.003, 0.03, 0.3, 2.8]}}, "fermi_level_below_the_valence_band_top_eV": {"300 K": [-0.15, -0.09, -0.03, 0.05], "600 K": [-0.36, -0.24, -0.12, 0.01], "900 K": [-0.59, -0.41, -0.24, -0.05]}, "conductivity_mass_in_electron_masses": {"300 K": [2.4, 2.4, 2.5, 2.8], "600 K": [3.3, 3.3, 3.3, 3.6], "900 K": [4.0, 4.0, 4.0, 4.2]}, "seebeck_mass_in_electron_masses": {"300 K": [6.3, 6.3, 6.3, 6.2], "600 K": [5.1, 5.1, 5.1, 4.7], "900 K": [4.5, 4.5, 4.5, 4.3]}, "highest_power_factor_over_relaxation_time_1e10_W_per_m_K2_s": {"300 K": 24, "600 K": 31, "900 K": 37}, "doping_at_that_power_factor_per_cm3": {"300 K": 8e+20, "600 K": 1e+21, "900 K": 1e+21}, "seebeck_coefficient_at_that_power_factor_microvolt_per_K": {"300 K": 172, "600 K": 198, "900 K": 236}, "gap_of_these_bands_eV": 2.21}, "ground_state": {"method": "r²SCAN+rVV10", "program": "dft", "energy_above_hull_meV_per_atom": 74, "magnetic_order": "none"}, "notes_on_the_results": {"notes": ["HSE06's levels were calculated at every k-point. A rough fit to them, from r²SCAN's bands, served only to choose the first of those k-points.", "The bands have a gap of 2.21 eV, against a gap of 1.64 eV in r²SCAN with spin–orbit coupling.", "Within 0.3 eV of their top, the valence bands have maxima at a point near k = (0.6, 0, 0.01) (4 valleys, in one spin–orbit branch), at a point near k = (0.61, 0, 0) (4 valleys, in one spin–orbit branch, 0.02 eV lower), at Γ (one valley, 0.03 eV lower), at Γ (one valley, 0.16 eV lower) and further off at other points. Here k is in the reciprocal axes of the conventional cell. Valleys with a barrier of under 15 meV between them count as one. Where the coupling parts the spins, a valley that is named for a point may lie beside it. Where two bands cross, the interpolation can make the crossing look like a valley.", "The sums count the calculated bands' states within 1.2 eV of the band edges, with BoltzTraP2's limit on the Fermi function's argument (fd._FD_XMAX) set to 60. For the second set, our script finds the mean squared velocity at each energy in bins of 0.005 meV, on up to eight randomly shifted k-meshes.", "BoltzTraP2 interpolated the bands from 182 k-points that symmetry leaves distinct, and misses further points near the edges by about 2 meV. As a check, the sums were repeated with those further points in the interpolation, with other random shifts. That changes the given tables of Seebeck coefficients and conductivities by 1% or less, with a coefficient's size taken as at least 86 μV/K and at most 500.", "The highest power factor is sought among the dopings of 10¹⁷ to 10²¹ per cm³ that give the coefficient the carriers' own sign, and leave the Fermi level within 0.5 eV of the gap. At 600 and 900 K it is still rising at one of those limits."]}, "run_times": {"this_property": ["r²SCAN single point, 2 runs (8 atoms): 11 s (75 k-points) and 15 s (200 k-points) on 4 vCPUs (AMD EPYC).", "r²SCAN single point with band energies, 2 runs (8 atoms, 75 k-points): 12 s (bands at 10 k-points) and 19 s (bands at 50 k-points) on 4 vCPUs (AMD EPYC).", "r²SCAN+SOC single point with band energies, 4 runs (8 atoms, 75 k-points): from 7 s (bands at 32 k-points) to 60 s (bands at 134 k-points) on 16 vCPUs, summing to 1.8 min.", "r²SCAN+SOC single point with band energies, 3 runs (8 atoms, 75 k-points): from 29 s (bands at 3 k-points) to 37 s (bands at 5 k-points) on 4 vCPUs (Intel Xeon), summing to 1.7 min.", "Gaussian-process model of a hybrid's correction to the bands, 3 runs: 2 s each on 4 vCPUs (AMD EPYC), summing to 6 s.", "HSE06+SOC single point with band energies, 2 runs (8 atoms, 16 k-points, light settings): 66 s (bands at 23 k-points) and 2.5 min (bands at 18 k-points) on 16 vCPUs.", "HSE06+SOC single point with band energies, 2 runs (8 atoms, 16 k-points, light settings): 8.0 min (bands at 5 k-points) and 46 min (bands at 217 k-points) on 16 vCPUs (Intel Xeon).", "BoltzTraP2, band interpolation and Boltzmann transport, 2 runs (8 atoms, 10 bands): 31 s (182 irreducible k-points) and 35 s (218 irreducible k-points) on 4 vCPUs (AMD EPYC).", "BoltzTraP2, band interpolation and search for valleys (8 atoms, 10 bands, 182 irreducible k-points): 11 s on 4 vCPUs (AMD EPYC).", "Together these used 16 vCPU-hours."]}}